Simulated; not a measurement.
{"formula": "La5Se5S2", "space_group": "C2/m", "property": "electric field gradients and quadrupole couplings", "method": {"name": "r²SCAN+rVV10", "program": "dft", "known_error": "In our tests on 74 crystals, 83 quadrupole couplings of various elements lay typically 10% from the measured ones, and within 25% four times in five, though small ones can be far off."}, "notes": ["The gradients are for atoms at rest. Vzz is the tensor's principal value of largest size. A coupling is the size of eQVzz/h, for the isotope's tabulated quadrupole moment Q (Stone, IAEA, INDC(NDS)-0833, 2021). A site's number counts its element's sites in the structure's order."], "caution": "Some of these results are doubtful; see the notes after them.", "structure": {"cell": {"a": 14.042, "b": 4.177, "c": 12.331, "beta": 106.31}, "sites": [["La", "2a", 0, 0, 0], ["La", "4i", 0.1103, 0, 0.4141], ["La", "4i", 0.3104, 0, 0.194], ["Se", "2d", 0, 0.5, 0.5], ["Se", "4i", 0.2584, 0, 0.6492], ["Se", "4i", 0.3389, 0, 0.9482], ["S", "4i", 0.044, 0, 0.7887]], "relaxed_in": "r²SCAN+rVV10", "starting_structure": "a calculated one from the Alexandria database"}, "values": {"sites": {"La1": {"Vzz_1e21_V_per_m2": -7.8, "asymmetry": 0.22, "Vzz_axis": "at 24° to its shortest bond (to S)", "isotope": "139La", "quadrupole_coupling_size_MHz": 38.9, "highest_NQR_line_MHz": 8.29}, "La2": {"Vzz_1e21_V_per_m2": -2.67, "asymmetry": 0.06, "Vzz_axis": "at 28° to its shortest bond (to S)", "isotope": "139La", "quadrupole_coupling_size_MHz": 13.3, "highest_NQR_line_MHz": 2.85}, "La3": {"Vzz_1e21_V_per_m2": -8.24, "asymmetry": 0.91, "Vzz_axis": "along b", "isotope": "139La", "quadrupole_coupling_size_MHz": 41.0, "highest_NQR_line_MHz": 8.0}, "Se1": {"Vzz_1e21_V_per_m2": 4.58, "asymmetry": 0.33}, "Se2": {"Vzz_1e21_V_per_m2": -4.21, "asymmetry": 0.03}, "Se3": {"Vzz_1e21_V_per_m2": -1.9, "asymmetry": 0.17}, "S": {"Vzz_1e21_V_per_m2": -1.78, "asymmetry": 0.07, "isotope": "33S", "quadrupole_coupling_size_MHz": 2.98, "highest_NQR_line_MHz": 1.49}}}, "ground_state": {"method": "r²SCAN+rVV10", "program": "dft", "energy_above_hull_meV_per_atom": 29, "magnetic_order": "none"}, "notes_on_the_results": {"notes": ["At Se1, Se2, Se3 and S, a coarser mesh of k-points may change the gradient by up to a quarter, or by 0.04 × 10²¹ V/m² where it is small.", "Where the asymmetry is near 1, Vzz's sign and axis say little."]}, "run_times": {"this_property": ["r²SCAN+rVV10 single point with electric field gradients, 2 runs (12 atoms): 26 s (288 k-points) and 34 s (576 k-points) on 16 vCPUs (AMD EPYC)."]}}